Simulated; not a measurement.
{"formula": "Li4CrNbTe2O12", "space_group": "P1", "property": "magnetic ordering temperature, exchange couplings and magnons", "method": {"name": "r²SCAN fit to collinear orders' energies, with a classical Monte Carlo", "program": "The DFT code and UppASD 6.0.2", "known_error": "On insulators in our tests, it came within a quarter of the measured ordering temperature for 8 of 17, and was mostly too high."}, "notes": ["These values belong to the calculated collinear order, which may well not be the real one, and another order would have others.", "The couplings are from the energies of collinear orders, with the relaxed crystal held. 14 runs were made, in cells of up to 40 atoms. The k-meshes have 24 to 30 points.", "The Curie–Weiss temperature is much rougher than an ordering temperature, and can have the wrong sign where couplings compete.", "A coupling's neighbours are the number of such pairs that an atom of its first site has, on average.", "With the same couplings, quantum spins S would have mean-field and Curie–Weiss temperatures (S + 1)/S times as large as these classical ones.", "For Cr, Mn, Fe and Ni, r²SCAN's couplings are about 1.2 to 2.2 times too strong (judging by Alaei et al., arXiv:2504.15764). Classical spins order too low, which partly hides that in the temperature.", "The values leave out spin–orbit coupling.", "The remaining notes are on the crystal's structure and ground state.", "r²SCAN can choose the wrong magnetic order, or give one to a crystal that really has none."], "caution": "Some of these results are doubtful; see the notes after them.", "values": {"curie_temperature_K": null, "mean_field_temperature_K": null, "curie_weiss_temperature_K": 9.7, "model_keeps_the_order": null, "magnon_bandwidth_meV": null, "mean_spins_with_what_they_induce_μB": {"Cr": 3.0}, "chief_couplings": [{"pair": "Cr–Cr", "distance_Å": 5.07, "neighbours": 2, "J_meV": 0.25}, {"pair": "Cr–Cr", "distance_Å": 5.37, "neighbours": 2, "J_meV": 1.04}, {"pair": "Cr–Cr", "distance_Å": 7.39, "neighbours": 2, "J_meV": -0.03}]}, "structure": {"cell": {"a": 5.073, "b": 5.37, "c": 7.39, "alpha": 94.4, "beta": 90.07, "gamma": 90.01}, "sites": [["Li", "1a", 0, 0, 0], ["Li", "1a", 0.0034, 0.0243, 0.4628], ["Li", "1a", 0.4983, 0.5445, 0.9913], ["Li", "1a", 0.5042, 0.66, 0.4049], ["Cr", "1a", 0.0032, 0.5901, 0.1933], ["Nb", "1a", 0.5019, 0.1033, 0.7002], ["Te", "1a", 0.0016, 0.5952, 0.6918], ["Te", "1a", 0.5056, 0.1048, 0.1968], ["O", "1a", 0.1271, 0.616, 0.9341], ["O", "1a", 0.18, 0.2875, 0.6265], ["O", "1a", 0.1995, 0.9177, 0.2508], ["O", "1a", 0.3043, 0.7911, 0.6242], ["O", "1a", 0.3304, 0.4159, 0.2466], ["O", "1a", 0.3733, 0.1093, 0.9462], ["O", "1a", 0.6275, 0.0956, 0.4434], ["O", "1a", 0.6856, 0.4227, 0.757], ["O", "1a", 0.6908, 0.8005, 0.1311], ["O", "1a", 0.8056, 0.2848, 0.1225], ["O", "1a", 0.8196, 0.9133, 0.7519], ["O", "1a", 0.8769, 0.6165, 0.4505]], "relaxed_in": "r²SCAN", "starting_structure": "a calculated one from the Alexandria database"}, "ground_state": {"method": "r²SCAN", "program": "dft", "energy_above_hull_meV_per_atom": 24, "magnetic_order": "ferromagnetic", "kind_of_order_is_decided_in_this_method": false}, "notes_on_the_results": {"notes": ["They are fitted to E = −Σ J e·e over pairs of unit vectors, so a positive J favours parallel spins. There are 6 couplings, out to 9.0 Å, which take in those of longer bonds. Of the couplings, 3 are too small to tell from none, and taken as none. The fit has no separate term for 2 bonds within that reach, the shortest at 7.39 Å, so their couplings are either missing or taken in by others. The fit misses the energies by 0.04 meV per spin, where those energies span 2.7 meV per spin. So large a misfit could hide weak couplings that matter, so the results are rough.", "All of one atom's couplings add up to: Cr +2.51 meV.", "Cooled in UppASD, the model ends in another collinear order, 0.07 meV per spin below this order. That gain is 5.2% of the cooled state's energy. In that state the Cr–Cr pairs at 7.39 Å that are parallel in this order have a mean cosine of −1.00. The gain is under twice what the fit misses its own energies by, so it doesn't show which state is really lower.", "In a classical Monte Carlo (UppASD) the cooled state orders at 5.1 K, against 10 K in mean field. Since that state isn't the collinear order that was calculated, neither of its temperatures is given as a value.", "The remaining notes are on the crystal's structure and ground state.", "The magnetic order is undecided, since the lowest states are too close to rank with confidence.", "Without a U, the gap in r²SCAN of a compound with moments on an open d shell can be several times too narrow."]}, "run_times": {"this_property": ["r²SCAN single point, 14 runs (40 atoms, spin-polarised): from 25 s (24 k-points) to 62 s (30 k-points) on 16 vCPUs (Intel Xeon), summing to 9.5 min.", "UppASD, classical Heisenberg Monte Carlo temperature scan with the model's ground state (1 spin and 3 couplings per cell, supercells of some thousands of spins): 21 s on 16 vCPUs (AMD EPYC).", "Together these used 2.6 vCPU-hours."]}}